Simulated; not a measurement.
{"formula": "Au2RuBr6", "space_group": "C2/c", "property": "Mössbauer parameters", "of": {"nucleus": "197Au"}, "method": {"name": "r²SCAN+rVV10", "program": "dft", "known_error": "Those of linear gold(I) were 11 to 38% too small, and those of square-planar gold(III) up to 1.9 mm/s off, most of all where the measured one is near zero. These runs use the DFT code's usual PAW data, as the ground state did."}, "notes": ["The hyperfine field rests on the calculated magnetic order, leaves out its orbital and dipolar parts, which can be as large, and isn't given as a value. It has hardly been tested at this nucleus, and may be several times off.", "Spin–orbit coupling is left out, which can move the gradients at and beside Au. In our tests it moved some heavy elements' by next to nothing, and Bi's in Bi₂Se₃ by over half.", "The gradients are those of the magnetic state, whose order, uneven filling of the orbitals or slight distortion can give a site a gradient or an asymmetry that the structure's symmetry forbids.", "The remaining notes are on the crystal's structure and ground state.", "Without a U, r²SCAN+rVV10 can turn an insulating oxide or halide with moments into a metal.", "The magnetic orders were compared without spin–orbit coupling, which is strong on Ru, and can change which is lowest.", "r²SCAN+rVV10 can give a metal moments that are too large, or that the real one lacks, and can choose the wrong order."], "caution": "The crystal's structure or ground state is in some doubt; see the notes after the results.", "values": {"sites": {"Au": {"isomer_shift_mm_per_s": null, "quadrupole_splitting_mm_per_s": -3.1, "Vzz_1e21_V_per_m2": -28.9, "asymmetry": 0.23, "Vzz_axis": "towards a neighbouring Br", "contact_hyperfine_field_T": null}}}, "structure": {"cell": {"a": 12.577, "b": 13.032, "c": 6.161, "beta": 91.12}, "sites": [["Au", "8f", 0.1175, 0.0021, 0.3124], ["Ru", "4e", 0, 0.4225, 0.25], ["Br", "8f", 0.1099, 0.4323, 0.591], ["Br", "8f", 0.121, 0.2998, 0.0988], ["Br", "8f", 0.1235, 0.1453, 0.5681]], "relaxed_in": "r²SCAN+rVV10", "starting_structure": "a calculated one from the Alexandria database"}, "ground_state": {"method": "r²SCAN+rVV10", "program": "dft", "energy_above_hull_meV_per_atom": 53, "magnetic_order": "antiferromagnetic", "kind_of_order_is_decided_in_this_method": false}, "notes_on_the_results": {"notes": ["The parameters are for atoms at rest. Velocities are for the γ ray of 77.3 keV. The splitting has the sign of eQVzz, for the ground level's tabulated quadrupole moment Q of +547 mb (Stone, IAEA, INDC(NDS)-0833, 2021).", "At Au the isomer shift comes out as −0.54 mm/s.", "At Au the calculation gives a contact hyperfine field of size 0.8 to 13.3 T.", "By Löwdin's projections in the DFT code, Au's d orbitals hold 9.73 electrons, and dxy + dx²−y² − (dxz + dyz)/2 − dz² is +0.21, with z along the axis of Vzz. These counts move charge from anions to cations, so they compare only between sites with like neighbours, and to about 0.03 electron. A positive imbalance makes Vzz more positive, but uneven p orbitals, which aren't counted, often outweigh it.", "The isomer shift is against a source in Pt, from the density at the nucleus by a straight line that is fitted to the measured shifts of 12 sites. It misses those by nearly a fifth of their range, so the shift isn't given as a value.", "The remaining notes are on the crystal's structure and ground state.", "The magnetic order is undecided, since the lowest states are too close to rank with confidence.", "In its magnetic order, a distortion shifts atoms by up to 0.02 Å, which is averaged out in the structure that is given."]}, "run_times": {"this_property": ["r²SCAN+rVV10 single point with electric field gradients (36 atoms, 96 k-points, spin-polarised): 8.0 min on 16 vCPUs (Intel Xeon).", "r²SCAN+rVV10 single point with electric field gradients on a coarser k-mesh as a check (36 atoms, 60 k-points, spin-polarised): 6.1 min on 16 vCPUs (Intel Xeon).", "r²SCAN+rVV10 single point (36 atoms, 96 k-points, spin-polarised): 5.9 min on 16 vCPUs (Intel Xeon).", "Together these used 5.3 vCPU-hours."]}}